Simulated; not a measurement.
{"material": "amorphous BaO on Si", "family": "amorphous insulators on silicon, germanium and other cubic channels", "design": {"channel": "Si", "host": "Ba", "guest": null, "share": 0.3, "nitrogen": 0}, "what": "one periodic stack of amorphous BaO and Si(001), with two interfaces", "formula": "Ba49O65Si88", "method": "A stack is periodic, with two abrupt interfaces on Si(001), and has no native oxide, interlayer, hydrogen or fixed charge. The insulator has just enough extra anions to take the electrons of the faces' cut bonds. The insulator was melted and quenched between the faces by the learned potential PET-MAD, with every mass set to 25 u, under restraints that keep the channel whole, its back bonds free of anions, the anions apart and the film unpolarised. Then r²SCAN relaxed it for up to about eight steps at one k-point, with the channel's inner planes held, and lined up the two sides by the potentials at their atoms. The insulator's edges are medians over 6 cells of the glass alone, which PET-MAD quenched and r²SCAN relaxed. They are from PBE0 with 1/ε∞ of exact exchange, in one snapshot of PET-MAD's zero-point and 300 K vibrations. The channel's edges are HSE06's at r²SCAN's lattice, with the valence edge raised as spin–orbit coupling raises r²SCAN's. The code is our DFT code, but for the channel's lattice and spin–orbit shift and the glass's ε∞, which are VASP's.", "check_against_measurements": {"summary": "This method failed its check, against internal photoemission from one group on 12 channels and photoemission from seven groups on silicon. Between channels, a change in the insulator's conduction edge over the channel's valence edge was 0.68 eV off (root mean square), where 0.5 was allowed and predicting no change gives 0.70. A change of insulator was 0.69 eV off for electrons, against 0.64, and 0.87 for holes, against 0.92. Without silica, both were about twice as far off as predicting no change. Against internal photoemission, the conduction edges of insulators other than silica lay 0.5 eV too low on silicon, on average, and 0.5 eV too high on germanium. Barriers for holes were 0.7 eV too high on average, and Al₂O₃'s and HfO₂'s on silicon 0.9 to 2.3 eV too high. Nine of the alloy channels weren't compared, SiGe among them. The channel's gap, which the barrier for electrons subtracts, is unchecked, as are the density, the permittivity and the bonds.", "properties": {}}, "caveats": ["The potential feels no long-range field, and it sets where the ions near the interface end up, and so the interface's dipole. Melting eight pairs again in r²SCAN moved their mean barriers by up to 0.7 eV, and the standard errors leave that out.", "A stack has a gap if r²SCAN gives it over 0.3 eV at its one k-point. The others are averaged in, and the mean is unsound if they are the majority.", "By our own rule, a cell is partly crystallised if its cations' strongest Bragg peak is over half a perfect crystal's. Glassy ones have 0.15 to 0.4 of it, and some lie between.", "The hybrid's gaps of these glasses can miss those of real films by about 2 eV either way. Silica's is 9.9 eV against a measured 8.9 (Afanas'ev and Stesmans, 2000)."], "this_stack": {"electron_barrier_ev": 0.328, "hole_barrier_ev": 2.251, "r2scan_gap_at_one_k_point_ev": 0.721}, "mean_of_all_stacks": {"electron_barrier_ev": null, "hole_barrier_ev": null, "percent_with_a_gap": 40.0}, "partly_crystallised": false, "strongest_bragg_peak_of_the_cations": 0.334, "mean_atom_of_the_channel_faces": {"bonds_to_insulator_anions": 2.0, "bonds_to_insulator_cations": 0.0, "bonds_along_the_face": 0.0, "share_with_under_four_bonds": 0.0}, "largest_force_left_ev_angstrom": 0.161, "quench_ps": 14.1, "structure_from_learned_potential": {"lattice_angstrom": [[10.88, 0.0, 0.0], [0.0, 10.88, 0.0], [0.0, 0.0, 39.126]], "sites_fractional": [["Si", 0.9832, 0.9797, 0.3473], ["Si", 0.268, 0.2717, 0.3489], ["Si", 0.0146, 0.5198, 0.3463], ["Si", 0.2262, 0.7298, 0.3505], ["Si", 0.5156, 0.0236, 0.3484], ["Si", 0.7228, 0.2376, 0.3488], ["Si", 0.4806, 0.481, 0.3484], ["Si", 0.7727, 0.7705, 0.3469], ["Si", 0.1253, 0.3761, 0.3133], ["Si", 0.3726, 0.1275, 0.3134], ["Si", 0.1271, 0.8738, 0.3136], ["Si", 0.373, 0.6272, 0.315], ["Si", 0.6218, 0.377, 0.3125], ["Si", 0.8732, 0.1288, 0.3151], ["Si", 0.6237, 0.8775, 0.3143], ["Si", 0.8744, 0.6271, 0.312], ["Si", 0.9995, 0.25, 0.2791], ["Si", 0.2502, 0.0001, 0.2788], ["Si", 0.0016, 0.7512, 0.2777], ["Si", 0.2512, 0.5015, 0.2784], ["Si", 0.4987, 0.2499, 0.2778], ["Si", 0.7504, 0.0019, 0.2788], ["Si", 0.4995, 0.7506, 0.2794], ["Si", 0.7493, 0.5002, 0.2783], ["Si", 0.125, 0.125, 0.2433], ["Si", 0.375, 0.375, 0.2433], ["Si", 0.125, 0.625, 0.2433], ["Si", 0.375, 0.875, 0.2433], ["Si", 0.625, 0.125, 0.2433], ["Si", 0.875, 0.375, 0.2433], ["Si", 0.625, 0.625, 0.2433], ["Si", 0.875, 0.875, 0.2433], ["Si", 0.0, 0.0, 0.2085], ["Si", 0.25, 0.25, 0.2085], ["Si", 0.0, 0.5, 0.2085], ["Si", 0.25, 0.75, 0.2085], ["Si", 0.5, 0.0, 0.2085], ["Si", 0.75, 0.25, 0.2085], ["Si", 0.5, 0.5, 0.2085], ["Si", 0.75, 0.75, 0.2085], ["Si", 0.125, 0.375, 0.1738], ["Si", 0.375, 0.125, 0.1738], ["Si", 0.125, 0.875, 0.1738], ["Si", 0.375, 0.625, 0.1738], ["Si", 0.625, 0.375, 0.1738], ["Si", 0.875, 0.125, 0.1738], ["Si", 0.625, 0.875, 0.1738], ["Si", 0.875, 0.625, 0.1738], ["Si", 0.0, 0.25, 0.139], ["Si", 0.25, 0.0, 0.139], ["Si", 0.0, 0.75, 0.139], ["Si", 0.25, 0.5, 0.139], ["Si", 0.5, 0.25, 0.139], ["Si", 0.75, 0.0, 0.139], ["Si", 0.5, 0.75, 0.139], ["Si", 0.75, 0.5, 0.139], ["Si", 0.125, 0.125, 0.1043], ["Si", 0.375, 0.375, 0.1043], ["Si", 0.125, 0.625, 0.1043], ["Si", 0.375, 0.875, 0.1043], ["Si", 0.625, 0.125, 0.1043], ["Si", 0.875, 0.375, 0.1043], ["Si", 0.625, 0.625, 0.1043], ["Si", 0.875, 0.875, 0.1043], ["Si", 0.9998, 0.0026, 0.0697], ["Si", 0.2519, 0.2494, 0.0695], ["Si", 0.0023, 0.4983, 0.0689], ["Si", 0.2504, 0.7509, 0.0687], ["Si", 0.4984, 0.0014, 0.0682], ["Si", 0.7504, 0.2495, 0.0694], ["Si", 0.4944, 0.5037, 0.07], ["Si", 0.7494, 0.7504, 0.0693], ["Si", 0.1302, 0.3743, 0.0342], ["Si", 0.3747, 0.1279, 0.0327], ["Si", 0.1289, 0.8817, 0.0349], ["Si", 0.372, 0.6264, 0.0327], ["Si", 0.6178, 0.3733, 0.0374], ["Si", 0.8785, 0.1298, 0.0341], ["Si", 0.6235, 0.8757, 0.0335], ["Si", 0.8774, 0.6239, 0.0347], ["Si", 0.0239, 0.2356, 0.9989], ["Si", 0.2309, 0.0235, 0.9978], ["Si", 0.9855, 0.7726, 0.0023], ["Si", 0.2673, 0.4795, 0.9973], ["Si", 0.4832, 0.273, 0.9986], ["Si", 0.7733, 0.9819, 0.0015], ["Si", 0.5205, 0.7292, 0.9983], ["Si", 0.7263, 0.5124, 0.0045], ["O", 0.9663, 0.4684, 0.3824], ["Ba", 0.9153, 0.6302, 0.7608], ["Ba", 0.8919, 0.4522, 0.502], ["O", 0.6766, 0.3618, 0.8094], ["Ba", 0.7717, 0.237, 0.9316], ["O", 0.4731, 0.4897, 0.8747], ["O", 0.3282, 0.4748, 0.7819], ["Ba", 0.9956, 0.703, 0.8516], ["O", 0.1201, 0.623, 0.3578], ["O", 0.127, 0.8419, 0.8847], ["Ba", 0.9498, 0.931, 0.9254], ["O", 0.5325, 0.5211, 0.3853], ["O", 0.7569, 0.4484, 0.9686], ["O", 0.0506, 0.2987, 0.5438], ["Ba", 0.1384, 0.551, 0.4264], ["O", 0.73, 0.3744, 0.548], ["O", 0.0382, 0.3242, 0.4613], ["O", 0.5159, 0.8335, 0.5396], ["O", 0.629, 0.1005, 0.8858], ["Ba", 0.1059, 0.4843, 0.5826], ["Ba", 0.6203, 0.239, 0.6742], ["O", 0.7597, 0.5096, 0.7255], ["O", 0.7537, 0.2909, 0.3861], ["O", 0.5392, 0.2343, 0.9619], ["Ba", 0.3945, 0.6958, 0.6008], ["O", 0.7919, 0.0008, 0.4772], ["Ba", 0.8407, 0.3025, 0.7603], ["O", 0.7364, 0.026, 0.9637], ["O", 0.9824, 0.6288, 0.6287], ["Ba", 0.7813, 0.9778, 0.8464], ["O", 0.0688, 0.4609, 0.8856], ["Ba", 0.7215, 0.8102, 0.5064], ["O", 0.0086, 0.454, 0.7965], ["O", 0.8857, 0.8231, 0.8014], ["Ba", 0.0534, 0.1538, 0.6754], ["O", 0.7551, 0.4375, 0.8927], ["Ba", 0.2475, 0.7519, 0.9361], ["O", 0.4408, 0.1301, 0.5513], ["O", 0.3313, 0.639, 0.6658], ["Ba", 0.1088, 0.7329, 0.5017], ["O", 0.3769, 0.3739, 0.3584], ["O", 0.4854, 0.3962, 0.7012], ["O", 0.0554, 0.3088, 0.6289], ["Ba", 0.902, 0.8615, 0.4287], ["O", 0.9827, 0.2963, 0.9632], ["Ba", 0.2458, 0.0032, 0.4147], ["O", 0.4446, 0.211, 0.6338], ["Ba", 0.9911, 0.081, 0.5028], ["O", 0.2683, 0.7693, 0.3884], ["Ba", 0.5433, 0.4925, 0.9356], ["Ba", 0.3045, 0.3942, 0.658], ["Ba", 0.1225, 0.7713, 0.6632], ["O", 0.9593, 0.6495, 0.4562], ["O", 0.1255, 0.4029, 0.7115], ["O", 0.6057, 0.7106, 0.617], ["Ba", 0.249, 0.5969, 0.7288], ["Ba", 0.8684, 0.239, 0.5849], ["O", 0.614, 0.6905, 0.4596], ["Ba", 0.6242, 0.18, 0.4978], ["O", 0.2685, 0.2441, 0.8567], ["O", 0.8272, 0.8014, 0.8829], ["Ba", 0.6004, 0.5852, 0.6739], ["O", 0.8775, 0.8754, 0.3563], ["O", 0.6169, 0.1325, 0.3572], ["O", 0.1245, 0.1271, 0.9868], ["O", 0.4801, 0.7604, 0.9596], ["O", 0.879, 0.8764, 0.994], ["Ba", 0.6684, 0.5634, 0.85], ["Ba", 0.1635, 0.3123, 0.7699], ["Ba", 0.5185, 0.2585, 0.8527], ["Ba", 0.5454, 0.4547, 0.7603], ["O", 0.2159, 0.5193, 0.9604], ["O", 0.7332, 0.7249, 0.3844], ["O", 0.4021, 0.1482, 0.4654], ["Ba", 0.588, 0.965, 0.587], ["Ba", 0.2627, 0.4795, 0.8448], ["Ba", 0.7505, 0.5158, 0.4171], ["O", 0.2652, 0.5419, 0.4834], ["Ba", 0.3527, 0.9743, 0.5108], ["O", 0.1051, 0.9313, 0.4646], ["Ba", 0.5018, 0.2586, 0.4143], ["O", 0.0349, 0.7365, 0.9648], ["O", 0.6255, 0.6205, 0.9936], ["Ba", 0.9506, 0.5302, 0.938], ["O", 0.7173, 0.4082, 0.6382], ["Ba", 0.5233, 0.0019, 0.9379], ["O", 0.4653, 0.9834, 0.3853], ["O", 0.1005, 0.9808, 0.6336], ["Ba", 0.9734, 0.8692, 0.585], ["Ba", 0.7739, 0.5817, 0.5906], ["O", 0.9972, 0.1359, 0.796], ["O", 0.0672, 0.7555, 0.7263], ["Ba", 0.2226, 0.1257, 0.5913], ["Ba", 0.952, 0.9624, 0.754], ["O", 0.622, 0.3747, 0.463], ["Ba", 0.5007, 0.5465, 0.4935], ["O", 0.0296, 0.0172, 0.385], ["O", 0.1422, 0.9632, 0.5477], ["Ba", 0.513, 0.3285, 0.5821], ["O", 0.9764, 0.1308, 0.8868], ["O", 0.2238, 0.2261, 0.3861], ["O", 0.337, 0.4794, 0.5907], ["O", 0.3806, 0.3809, 0.9878], ["Ba", 0.2291, 0.3163, 0.4953], ["Ba", 0.1374, 0.0517, 0.8457], ["Ba", 0.9834, 0.2434, 0.4038], ["Ba", 0.5107, 0.7548, 0.4045], ["O", 0.9364, 0.6556, 0.5425], ["O", 0.8647, 0.1529, 0.7118], ["Ba", 0.9304, 0.4609, 0.6716], ["Ba", 0.169, 0.2788, 0.918], ["O", 0.2853, 0.9715, 0.9625], ["Ba", 0.9209, 0.3301, 0.8485], ["O", 0.801, 0.0175, 0.5698]]}, "structure_after_r2scan": {"lattice_angstrom": [[10.88, 0.0, 0.0], [0.0, 10.88, 0.0], [0.0, 0.0, 39.126]], "sites_fractional": [["Si", 0.9815, 0.9764, 0.3475], ["Si", 0.268, 0.2698, 0.3484], ["Si", 0.015, 0.518, 0.3457], ["Si", 0.2276, 0.7292, 0.3492], ["Si", 0.5147, 0.02, 0.3476], ["Si", 0.7223, 0.2337, 0.3478], ["Si", 0.4799, 0.4797, 0.3481], ["Si", 0.7706, 0.7678, 0.3467], ["Si", 0.1251, 0.3743, 0.313], ["Si", 0.3726, 0.1262, 0.3132], ["Si", 0.1267, 0.8742, 0.3136], ["Si", 0.3739, 0.6259, 0.3145], ["Si", 0.621, 0.3753, 0.3125], ["Si", 0.8738, 0.1263, 0.3149], ["Si", 0.6233, 0.8752, 0.3138], ["Si", 0.8726, 0.6244, 0.3121], ["Si", 0.9989, 0.2488, 0.2788], ["Si", 0.2496, 0.9999, 0.2785], ["Si", 0.0008, 0.7499, 0.2779], ["Si", 0.2507, 0.5005, 0.2782], ["Si", 0.4981, 0.2492, 0.2776], ["Si", 0.75, 0.0006, 0.2787], ["Si", 0.4992, 0.7495, 0.2789], ["Si", 0.7481, 0.4987, 0.278], ["Si", 0.125, 0.125, 0.2433], ["Si", 0.375, 0.375, 0.2433], ["Si", 0.125, 0.625, 0.2433], ["Si", 0.375, 0.875, 0.2433], ["Si", 0.625, 0.125, 0.2433], ["Si", 0.875, 0.375, 0.2433], ["Si", 0.625, 0.625, 0.2433], ["Si", 0.875, 0.875, 0.2433], ["Si", 0.0, 0.0, 0.2085], ["Si", 0.25, 0.25, 0.2085], ["Si", 0.0, 0.5, 0.2085], ["Si", 0.25, 0.75, 0.2085], ["Si", 0.5, 0.0, 0.2085], ["Si", 0.75, 0.25, 0.2085], ["Si", 0.5, 0.5, 0.2085], ["Si", 0.75, 0.75, 0.2085], ["Si", 0.125, 0.375, 0.1738], ["Si", 0.375, 0.125, 0.1738], ["Si", 0.125, 0.875, 0.1738], ["Si", 0.375, 0.625, 0.1738], ["Si", 0.625, 0.375, 0.1738], ["Si", 0.875, 0.125, 0.1738], ["Si", 0.625, 0.875, 0.1738], ["Si", 0.875, 0.625, 0.1738], ["Si", 0.0, 0.25, 0.139], ["Si", 0.25, 0.0, 0.139], ["Si", 0.0, 0.75, 0.139], ["Si", 0.25, 0.5, 0.139], ["Si", 0.5, 0.25, 0.139], ["Si", 0.75, 0.0, 0.139], ["Si", 0.5, 0.75, 0.139], ["Si", 0.75, 0.5, 0.139], ["Si", 0.125, 0.125, 0.1043], ["Si", 0.375, 0.375, 0.1043], ["Si", 0.125, 0.625, 0.1043], ["Si", 0.375, 0.875, 0.1043], ["Si", 0.625, 0.125, 0.1043], ["Si", 0.875, 0.375, 0.1043], ["Si", 0.625, 0.625, 0.1043], ["Si", 0.875, 0.875, 0.1043], ["Si", 0.0001, 0.0026, 0.0697], ["Si", 0.2524, 0.2484, 0.0693], ["Si", 0.0019, 0.4983, 0.0691], ["Si", 0.2508, 0.7504, 0.0688], ["Si", 0.4992, 0.0007, 0.0685], ["Si", 0.75, 0.2498, 0.0692], ["Si", 0.4961, 0.502, 0.07], ["Si", 0.7504, 0.7495, 0.0691], ["Si", 0.1278, 0.3731, 0.0344], ["Si", 0.375, 0.1245, 0.0326], ["Si", 0.1302, 0.8822, 0.0351], ["Si", 0.3739, 0.6258, 0.033], ["Si", 0.6192, 0.3738, 0.0363], ["Si", 0.8774, 0.1286, 0.0339], ["Si", 0.6243, 0.8759, 0.0338], ["Si", 0.8791, 0.6239, 0.0343], ["Si", 0.0241, 0.2319, 0.9989], ["Si", 0.2311, 0.0213, 0.997], ["Si", 0.988, 0.7752, 0.0025], ["Si", 0.2677, 0.4786, 0.9988], ["Si", 0.4818, 0.2705, 0.9988], ["Si", 0.7734, 0.9805, 0.0012], ["Si", 0.5215, 0.7306, 0.9989], ["Si", 0.7274, 0.5147, 0.0034], ["O", 0.9727, 0.4677, 0.3827], ["Ba", 0.9299, 0.6202, 0.7619], ["Ba", 0.8992, 0.4348, 0.5008], ["O", 0.6963, 0.3059, 0.8052], ["Ba", 0.7689, 0.2384, 0.9329], ["O", 0.453, 0.5595, 0.8821], ["O", 0.3604, 0.47, 0.7862], ["Ba", 0.9965, 0.7033, 0.8521], ["O", 0.1198, 0.6237, 0.3555], ["O", 0.1231, 0.8491, 0.8838], ["Ba", 0.9445, 0.9268, 0.9256], ["O", 0.5312, 0.521, 0.385], ["O", 0.7583, 0.4544, 0.9666], ["O", 0.0535, 0.3305, 0.5429], ["Ba", 0.1517, 0.5592, 0.4236], ["O", 0.7427, 0.3845, 0.5488], ["O", 0.0272, 0.2735, 0.4645], ["O", 0.5077, 0.8213, 0.5474], ["O", 0.6228, 0.0927, 0.8849], ["Ba", 0.1415, 0.4709, 0.587], ["Ba", 0.6547, 0.2018, 0.6744], ["O", 0.7842, 0.492, 0.7265], ["O", 0.7555, 0.2883, 0.3848], ["O", 0.5356, 0.234, 0.9614], ["Ba", 0.431, 0.6852, 0.602], ["O", 0.7908, 0.98, 0.4783], ["Ba", 0.8685, 0.2806, 0.7603], ["O", 0.7361, 0.0252, 0.9632], ["O", 0.0113, 0.6063, 0.6304], ["Ba", 0.7826, 0.9859, 0.8477], ["O", 0.0629, 0.4705, 0.8879], ["Ba", 0.7173, 0.7955, 0.5106], ["O", 0.0237, 0.4475, 0.7979], ["O", 0.8871, 0.8154, 0.8012], ["Ba", 0.0784, 0.136, 0.678], ["O", 0.7109, 0.4184, 0.8876], ["Ba", 0.2549, 0.7489, 0.9339], ["O", 0.4682, 0.1283, 0.5485], ["O", 0.3542, 0.6162, 0.673], ["Ba", 0.1037, 0.7194, 0.5021], ["O", 0.3753, 0.3734, 0.3581], ["O", 0.5168, 0.3567, 0.702], ["O", 0.0983, 0.2886, 0.6303], ["Ba", 0.8999, 0.85, 0.43], ["O", 0.9836, 0.2915, 0.9626], ["Ba", 0.2451, 0.9984, 0.4159], ["O", 0.4875, 0.1575, 0.6302], ["Ba", 0.9887, 0.0696, 0.5028], ["O", 0.2691, 0.7631, 0.3879], ["Ba", 0.5311, 0.4922, 0.9386], ["Ba", 0.3303, 0.3812, 0.6625], ["Ba", 0.1467, 0.7542, 0.6644], ["O", 0.9667, 0.6315, 0.4563], ["O", 0.1534, 0.3868, 0.7133], ["O", 0.6357, 0.6777, 0.6208], ["Ba", 0.2688, 0.5901, 0.7334], ["Ba", 0.8883, 0.2467, 0.586], ["O", 0.6168, 0.6755, 0.4613], ["Ba", 0.6236, 0.1607, 0.4957], ["O", 0.2809, 0.2584, 0.8651], ["O", 0.8175, 0.7868, 0.8833], ["Ba", 0.6271, 0.5514, 0.6755], ["O", 0.8758, 0.872, 0.3559], ["O", 0.6176, 0.1276, 0.3569], ["O", 0.126, 0.1262, 0.9863], ["O", 0.478, 0.7636, 0.9604], ["O", 0.879, 0.8752, 0.9928], ["Ba", 0.6587, 0.6153, 0.8615], ["Ba", 0.1883, 0.3077, 0.7736], ["Ba", 0.5437, 0.2763, 0.8559], ["Ba", 0.5707, 0.422, 0.7612], ["O", 0.2179, 0.5187, 0.9612], ["O", 0.7305, 0.7215, 0.3841], ["O", 0.4007, 0.1286, 0.464], ["Ba", 0.5963, 0.9817, 0.5884], ["Ba", 0.2683, 0.486, 0.8478], ["Ba", 0.751, 0.5098, 0.4168], ["O", 0.2714, 0.5206, 0.4796], ["Ba", 0.3541, 0.9639, 0.5139], ["O", 0.1056, 0.9117, 0.4658], ["Ba", 0.4998, 0.2494, 0.4138], ["O", 0.0416, 0.7413, 0.9649], ["O", 0.6276, 0.6237, 0.9923], ["Ba", 0.9661, 0.5302, 0.9438], ["O", 0.7518, 0.3742, 0.6387], ["Ba", 0.5197, 0.0018, 0.9385], ["O", 0.4631, 0.978, 0.3843], ["O", 0.1311, 0.966, 0.6375], ["Ba", 0.9866, 0.882, 0.5856], ["Ba", 0.8071, 0.5758, 0.5906], ["O", 0.0423, 0.1249, 0.7915], ["O", 0.0883, 0.7479, 0.7285], ["Ba", 0.2572, 0.1143, 0.5973], ["Ba", 0.9722, 0.948, 0.7544], ["O", 0.6234, 0.3591, 0.4612], ["Ba", 0.5072, 0.5228, 0.4933], ["O", 0.0275, 0.0124, 0.3854], ["O", 0.1547, 0.981, 0.5502], ["Ba", 0.5472, 0.3186, 0.5848], ["O", 0.947, 0.1187, 0.8808], ["O", 0.2243, 0.2218, 0.3855], ["O", 0.3702, 0.4626, 0.5955], ["O", 0.3741, 0.3739, 0.9875], ["Ba", 0.2276, 0.3001, 0.4945], ["Ba", 0.1429, 0.0624, 0.8498], ["Ba", 0.9836, 0.2385, 0.4029], ["Ba", 0.5114, 0.7508, 0.4064], ["O", 0.922, 0.6999, 0.5429], ["O", 0.8824, 0.1298, 0.7109], ["Ba", 0.9564, 0.4408, 0.6731], ["Ba", 0.1911, 0.2965, 0.9239], ["O", 0.2822, 0.9708, 0.9611], ["Ba", 0.9141, 0.3386, 0.8504], ["O", 0.8151, 0.0333, 0.572]]}, "definitions": "The barrier for holes is the channel's valence edge less the insulator's, and that for electrons is the insulator's conduction edge less the channel's. By our own rule, the glass's valence edge passes over one filled level for every 20 anions, which in oxides usually puts it 0.2 to 0.7 eV under the highest, and with nitrogen can put it further. Its conduction edge passes over up to as many empty levels that are spread over fewer than ten atoms.", "notes_on_the_results": {"why_null": "Most of this design's stacks have no gap, so charge can cross their interfaces and pin the line-up. The mean barriers are left null, as are those of each stack with no gap."}, "run_times": ["r²SCAN and HSE06 on the channel's crystal in our DFT code (8 atoms): 26 s on 16 vCPUs (Intel Xeon).", "melt, quench and vibrations of the glass with PET-MAD, 6 runs (88 atoms): 935 to 1,506 s each on 4 vCPUs (AMD EPYC).", "r²SCAN relaxation of the glass in our DFT code, 6 runs (88 atoms): 201 to 2,735 s each on 16 vCPUs (AMD EPYC, Intel Xeon).", "levels of the glass in our DFT code, once with HSE06 and twice with dielectric-dependent PBE0, 6 runs (88 atoms): 299 to 526 s each on 16 vCPUs (AMD EPYC, Intel Xeon).", "melt and quench of the insulator on the channel with PET-MAD, 10 runs (202 atoms): 509 to 1,329 s each on 16 vCPUs (AMD EPYC, Intel Xeon).", "r²SCAN relaxation of the stack in our DFT code, 10 runs (202 atoms): 204 to 875 s each on 16 vCPUs (AMD EPYC, Intel Xeon)."]}